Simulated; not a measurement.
{"formula": "FeNi5Pt6", "space_group": "Cmmm", "property": "magnetic ground state among collinear orders", "method": {"name": "r²SCAN", "program": "dft", "known_error": "On metals of V to Ni other than oxides and halides in our tests, it told rightly whether a magnet has a net moment or is an antiferromagnet in 82 of 96, made strong magnets' net moments 14% too large on average, and gave moments to 13 of 22 that have no magnetic order. Its competing phases and elements may have used any of our builds. Put on one zero, their energies agreed within 0.13 meV per atom in nine of ten, but about one magnetic run in fifty ended in another state."}, "notes": ["The moments are spins alone, and a site's is that within a sphere whose radius is about 0.4 of its atom's shortest bond.", "A label such as Ni1 counts that element's sites, in the structure's order.", "The values with spin–orbit coupling rest on a further run, with no atom moved and the spins started along c. All the others leave it out.", "Moments that are too large can reverse the polarisation's sign, as they do in iron.", "In our tests r²SCAN made most magnetic metals' net moments too large, a few by over half. A weak moment can be several times too large, and even a large one may not be real."], "caution": "Some of these results are doubtful; see the notes after them.", "values": {"magnetic_order": "ferromagnetic", "kind_of_order_is_decided_in_this_method": true, "net_moment_μB_per_formula_unit": 10.19, "magnetisation_T": 0.75, "site_moments_μB": {"Fe": 3.41, "Ni1": 0.97, "Ni2": 0.98, "Ni3": 0.99, "Pt1": 0.4, "Pt2": 0.39}, "spin_polarisation_at_fermi_level_percent": -61, "with_spin_orbit": {"sizes_of_spin_moments_μB": {"Fe": 3.39, "Ni": 0.94, "Pt": 0.37}, "net_spin_moment_μB_per_formula_unit": 9.79}, "without_it_on_the_same_k_points": {"sizes_of_spin_moments_μB": {"Fe": 3.4, "Ni": 0.95, "Pt": 0.37}, "net_spin_moment_μB_per_formula_unit": 9.87}, "list_of_orders": [{"order": "parallel spins", "energy_meV_per_magnetic_atom": 0}, {"order": "spins opposed in none of the Fe–Fe pairs at 3.83 Å, none at 6.06 Å and half at 7.21 Å", "energy_meV_per_magnetic_atom": 16.8}, {"order": "spins opposed in none of the Fe–Fe pairs at 3.83 Å, none at 6.06 Å and all at 7.21 Å", "energy_meV_per_magnetic_atom": 29}, {"order": "spins opposed in all of the Fe–Fe pairs at 3.83 Å, half at 6.06 Å and all at 7.21 Å", "energy_meV_per_magnetic_atom": 44}]}, "structure": {"cell": {"a": 3.832, "b": 11.5, "c": 7.216}, "sites": [["Fe", "2a", 0, 0, 0], ["Ni", "2d", 0, 0, 0.5], ["Ni", "4i", 0, 0.3338, 0], ["Ni", "4j", 0, 0.3368, 0.5], ["Pt", "4l", 0, 0.5, 0.2477], ["Pt", "8n", 0, 0.1674, 0.2503]], "relaxed_in": "r²SCAN", "starting_structure": "a calculated one from the Open Quantum Materials Database"}, "ground_state": {"method": "r²SCAN", "program": "dft", "energy_above_hull_meV_per_atom": 0}, "notes_on_the_results": {"notes": ["By their coarse meshes of k-points, the list's energies can be several meV off.", "The polarisation is averaged over about 0.1 eV, and is negative since it favours the minority spin.", "This is the lowest state found from nine collinear starts. The list's distances and energies, per Fe or Ni atom, are from rougher runs with fewer k-points, on the structure relaxed from parallel spins. With the two compared states relaxed and with the full k-points, the best other state of short period (spins opposed in none of the pairs at 3.83 Å, none at 6.06 Å and all at 7.21 Å) lies 26 meV per Fe or Ni atom higher. An order that turns over less often, as with two layers up and two down, or unevenly, as with one spin in four, lies closer to parallel spins, at +14.7 meV per Fe or Ni atom with the full k-points, but isn't counted as the best other state. The list leaves out further states, from +49 up."]}}